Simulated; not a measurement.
{"material": "amorphous Al₉₀La₁₀", "nominal_atomic_percent": {"Al": 90.0, "La": 10.0}, "how_its_cells_were_made": "The learned potential PET-MAD-S 1.6 cooled 6 melts of about 100 atoms (starting temperature 1400 to 1700 K) at 16 to 18 K/ps, with its pressure corrected to DFT's, to 45% of their starting temperature, and then to 300 K in a few ps. VASP, in r²SCAN at one k-point, without spin, then relaxed each glass's atoms and volume at 0 K. So fast a quench leaves more disorder than a real glass has, and the composition may really crystallise or unmix.", "cell": "Number 1 of 6. One cell's values scatter about the glass's.", "atoms_in_the_cell": {"Al": 90, "La": 10}, "structure": {"method": "A learned potential's quench, relaxed in r²SCAN by VASP.", "cubic_cell_side_angstrom": 12.377, "positions_angstrom": {"Al": [[11.14, 5.83, 5.64], [11.02, 3.19, 5.06], [11.29, 10.56, 9.09], [7.02, 7.21, 2.16], [11.8, 0.89, 3.75], [6.3, 3.2, 0.16], [5.53, 10.64, 4.84], [0.52, 8.95, 11.56], [1.97, 11.15, 0.45], [8.19, 11.15, 5.04], [2.07, 5.02, 0.04], [9.38, 8.65, 1.79], [0.96, 6.04, 7.31], [3.17, 5.93, 5.82], [0.93, 5.07, 9.83], [8.59, 9.37, 9.52], [5.32, 1.34, 10.79], [1.21, 8.12, 5.36], [11.84, 9.92, 1.42], [1.12, 0.03, 8.93], [4.23, 11.04, 2.34], [11.61, 8.03, 3.47], [8.16, 1.54, 11.9], [11.7, 3.7, 7.63], [0.87, 10.36, 7.04], [2.65, 7.55, 0.82], [4.0, 11.91, 9.13], [9.39, 11.92, 10.67], [11.98, 4.2, 0.12], [6.04, 4.61, 2.45], [6.34, 0.24, 1.0], [2.64, 8.13, 7.73], [10.69, 2.73, 2.17], [0.08, 1.2, 6.66], [1.47, 6.51, 3.22], [6.65, 5.82, 4.78], [3.86, 3.61, 4.42], [7.36, 10.61, 11.98], [6.29, 5.88, 8.83], [6.58, 0.39, 3.58], [8.17, 1.61, 9.2], [0.64, 2.49, 10.5], [5.31, 7.44, 6.74], [10.66, 11.86, 5.7], [9.71, 1.59, 6.99], [10.42, 3.99, 10.07], [12.02, 11.75, 11.46], [7.74, 8.03, 11.98], [11.42, 5.22, 2.99], [2.58, 0.79, 11.09], [1.69, 2.01, 4.57], [4.22, 10.16, 7.1], [7.65, 4.0, 10.43], [1.8, 9.4, 2.52], [1.18, 3.69, 2.4], [8.61, 6.47, 10.02], [6.96, 10.0, 7.24], [1.02, 4.53, 5.04], [6.78, 11.66, 9.59], [7.89, 7.53, 7.63], [12.19, 6.98, 1.02], [10.75, 1.83, 11.85], [3.66, 5.78, 8.73], [10.75, 6.25, 8.31], [11.24, 6.65, 10.94], [11.04, 1.11, 9.2], [5.23, 8.95, 0.67], [8.89, 1.44, 4.49], [8.87, 4.26, 3.79], [9.01, 11.59, 7.86], [2.7, 10.44, 4.86], [1.77, 12.2, 2.96], [12.35, 10.51, 4.22], [7.85, 2.38, 2.13], [2.71, 0.05, 6.65], [0.55, 1.32, 0.95], [9.23, 6.88, 3.9], [10.15, 9.51, 11.69], [5.5, 3.35, 9.02], [6.98, 10.04, 2.59], [3.33, 3.41, 10.74], [2.39, 7.32, 10.5], [3.47, 5.17, 2.27], [7.31, 8.47, 4.94], [2.21, 10.02, 9.77], [4.53, 11.29, 11.8], [6.55, 3.05, 4.6], [5.29, 4.39, 6.65], [0.15, 8.14, 8.92], [3.97, 0.66, 4.39]], "La": [[6.16, 0.8, 6.84], [8.52, 4.38, 7.08], [9.52, 12.01, 1.76], [10.37, 8.87, 6.34], [2.48, 3.05, 7.61], [5.15, 5.94, 11.97], [4.35, 7.98, 3.62], [9.07, 5.24, 0.73], [5.22, 8.81, 9.73], [3.72, 1.97, 1.46]]}}, "density": {"method": "The volume that VASP's r²SCAN gave after the learned potential's quench.", "known_error": "Against 31 measured amorphous metals it was 3% high on average, and its root-mean-square error in a change was 9%.", "g_per_cm3": 3.34}, "resistivity": {"method": "Calculated by the Kubo–Greenwood formula, in r²SCAN without spin, by our plane-wave PAW DFT code, at 500 eV on a shifted 3×3×3 mesh. The formula's delta function is broadened to a half-width of 0.1 eV at 1/e of its height. The conductivity is averaged over the axes. The structure is VASP's relaxed one, with no thermal motion, so the temperature enters only by the Fermi function. Spin–orbit coupling, localisation beyond the cell, and a real sample's impurities, voids and surfaces are left out.", "known_error": "It narrowly missed our bar on 93 measured amorphous metals with under 40% of Mn, Fe and Co. It was about 10% low on average, and the root-mean-square error of the logarithm was 26% (32% among films), against 53% for one constant. By a split made afterwards, the 71 that are based on transition metals give 21% against 28%, with 83% of clearly different pairs in the right order, where our bar is 85%. All ten that measure over 300 µΩ cm came out at 0.4 to 0.7 of that. Only one of the 93 held nitrogen, and none was a boride or phosphide of an early transition metal.", "cautions": ["Some of these results are doubtful; see the notes after them."], "at_300_k_microohm_cm": 59.8, "at_other_broadenings_microohm_cm": {"0.05 eV": 68.0, "0.2 eV": 56.8, "0.4 eV": 58.2}, "notes_on_the_results": {"cautions": ["In this cell, the program found no broadening at which the conductivity is level at 300 K.", "Among the 16 checked alloys that were calculated at under 100 µΩ cm, one constant did nearly as well as this method (27% against 24%), and so good a conductor can need a larger cell."]}}, "density_of_states": {"method": "Our sums over the same levels, in r²SCAN without spin, by our plane-wave PAW DFT code, each broadened by exp(−x²/s²) with s = 0.15 eV, and counting both spins.", "known_error": "It wasn't checked against measurements. A measured Sommerfeld coefficient is larger than the bare one, by the electrons' coupling to vibrations and spins.", "at_the_fermi_level_per_ev_and_atom": 0.43}, "run_times": ["r²SCAN ground state and Kubo–Greenwood sums in our DFT code (100 atoms): 91 s on 16 vCPUs (AMD EPYC)."]}